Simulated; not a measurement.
{"formula": "Ac2MgMnO6", "space_group": "Fm-3m", "property": "relaxed structure and formation energy", "method": {"name": "r²SCAN+U (U = 1.7 eV on Mn)", "program": "dft", "known_error": "On oxides and halides with a U in our tests, it missed measured formation enthalpies by 0.03 eV per atom and volumes by 1% on average."}, "notes": ["A learned potential took the relaxation's first steps, and DFT finished it. No distortion of lower symmetry was looked for, except any that an order of spins or orbitals brings, so the crystal may be unstable against one.", "The values with spin–orbit coupling rest on a further run, with no atom moved and the spins started along c. All the others leave it out.", "The hull is built from a list of measured and predicted phases of these elements, in the same method. Most of those were relaxed by a learned potential and then loosely by DFT, which in a few left the potential's cell as it was.", "The energies of the metals with a U, and of O₂, F₂ and Cl₂, each have a shift that is fitted to measured formation enthalpies.", "The formation energy is relative to hcp Mg, Mn's fitted energy, fcc Ac and O₂'s fitted energy.", "Our list of phases has no other structure of this formula, so none was compared.", "Actinium has no stable isotope, so this crystal is radioactive.", "Its gap is called direct or indirect in the zone of the magnetic cell, which is twice as large as the crystal's primitive cell and folds its bands.", "In our tests on oxides, the gap in r²SCAN with a U missed measured ones by 0.5 eV on average, and was about as often too wide as too narrow.", "With spin–orbit coupling a gap in r²SCAN+U is usually too narrow, so it needn't be nearer the real one than the gap without.", "r²SCAN+U can choose the wrong magnetic order, or give one to a crystal that really has none."], "values": {"formation_energy_eV_per_atom": -3.207, "energy_above_hull_meV_per_atom": 0, "band_gap_eV": 2.8, "gap_is_direct": false, "least_direct_gap_eV": 2.87, "density_g_per_cm3": 8.6, "volume_Å3_per_atom": 12.15, "magnetic_order": "antiferromagnetic", "kind_of_order_is_decided_in_this_method": true, "net_moment_μB_per_formula_unit": 0.0, "formation_energy_with_spin_orbit_eV_per_atom": -3.202, "band_gap_with_spin_orbit_eV": 2.69, "dimensions_of_bonding": 3, "is_polar": false, "nearest_neighbours_Å": {"Mn–O": 1.9, "Mg–O": 2.03, "Ac–O": 2.78}, "neighbours": {"Mg": "6 O at 2.03 Å [MgO₆ octahedron]", "Mn": "6 O at 1.90 Å [MnO₆ octahedron]", "Ac": "12 O at 2.78 Å [AcO₁₂ cuboctahedron]", "O": "1 Mn at 1.90 Å, 1 Mg at 2.03 Å and 4 Ac at 2.78 Å"}, "shortest_distances_of_other_pairs_Å": {"Mg–Ac": 3.4, "Mn–Ac": 3.4, "Mg–Mn": 3.93, "Ac–Ac": 3.93}, "lowest_mixture_of_other_formulas": [{"formula": "Ac4Mn3O12", "space_group": "R-3m", "share_of_atoms": 0.633, "formation_energy_eV_per_atom": -2.975, "structure_is_from": "our own calculations"}, {"formula": "MgO", "space_group": "Fm-3m", "share_of_atoms": 0.2, "formation_energy_eV_per_atom": -3.047, "structure_is_from": "the Materials Project"}, {"formula": "Ac2O3", "space_group": "P-3m1", "share_of_atoms": 0.167, "formation_energy_eV_per_atom": -3.688, "structure_is_from": "the Materials Project"}], "energy_above_that_mixture_meV_per_atom": -99}, "structure": {"cell": {"a": 7.863}, "sites": [["Mg", "4a", 0, 0, 0], ["Mn", "4b", 0.5, 0.5, 0.5], ["Ac", "8c", 0.25, 0.25, 0.25], ["O", "24e", 0.2586, 0, 0]], "relaxed_in": "r²SCAN+U (U = 1.7 eV on Mn)", "before_relaxation": {"source": "a calculated one from the Alexandria database", "space_group": "Fm-3m", "cell": {"a": 7.929}, "sites": [["Mg", "4a", 0, 0, 0], ["Mn", "4b", 0.5, 0.5, 0.5], ["Ac", "8c", 0.25, 0.25, 0.25], ["O", "24e", 0.2577, 0, 0]]}}, "notes_on_the_results": {"notes": ["Through its 6 O, Mg shares faces with 8 Ac, and corners with 6 Mn. Through its 6 O, Mn shares faces with 8 Ac, and corners with 6 Mg. Through its 12 O, Ac shares faces with 4 Mg, 4 Mn and 6 Ac, and corners with 12 Ac.", "The relaxed crystal is itself among the listed phases, one from Alexandria.", "Occupations of the d shells' natural orbitals, out of 1 for each spin, with U = 1.7 eV on Mn: Mn, majority 0.99 × 3, 0.47 × 2 and minority 0.33 × 2, 0.13 × 3."]}, "run_times": {"relaxation_and_ground_state": ["The learned potential PET-OMat, first guess at the structure, which DFT may not use (10 atoms): 7 s on 4 vCPUs (Intel Xeon).", "r²SCAN+U single point, 7 runs: from 4 s (10 atoms, 4×4×4 k-mesh, light settings) to 20 s (10 atoms, 7×7×7 k-mesh, spin-polarised) on 4 vCPUs (AMD EPYC), summing to 96 s.", "r²SCAN+U single point (20 atoms, 216 k-points, spin-polarised): 19 s on 16 vCPUs (AMD EPYC).", "r²SCAN+U relaxation (10 atoms, 4×4×4 k-mesh, spin-polarised, 5 steps): 23 s on 4 vCPUs (AMD EPYC).", "r²SCAN+U single point with band energies, 2 runs (20 atoms, 216 k-points, spin-polarised): 24 s (bands at 8 k-points) and 29 s (bands at 48 k-points) on 16 vCPUs (AMD EPYC).", "r²SCAN+U single point with band energies (20 atoms, 36 k-points, bands at 11 k-points, spin-polarised): 35 s on 4 vCPUs (AMD EPYC).", "r²SCAN+U+SOC single point with band energies, 2 runs (20 atoms, 36 k-points): 87 s (bands at 11 k-points) and 5.3 min (with a search for the band edges over many further k-points) on 16 vCPUs (AMD EPYC).", "Together these used 2.3 vCPU-hours."]}}